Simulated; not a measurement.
{"formula": "InGa3P4", "space_group": "P-43m", "property": "point defect", "of": {"defect": "P on In's site"}, "method": {"name": "r²SCAN supercell at one k-point, searched from several starting structures in PBEsol, corrected for its size, and set against HSE06's band edges", "program": "VASP 6.6.1, with our DFT code for the band edges and the permittivity, and pydefect 0.10.1 for the correction", "known_error": "This sort of defect wasn't checked systematically, but donors' levels deeper than 0.1 eV were 0.4 eV from measured ones on average, and anion vacancies' 0.6 eV; formation energies were 0.5 eV off for Schottky and Frenkel pairs, nearly all in halides, and a like calculation of neutral oxygen vacancies was 0.8 eV off."}, "notes": ["The remaining notes are on the crystal's structure and ground state.", "The gap in r²SCAN is typically 20 to 30% too narrow, by our tests."], "structure": {"cell": {"a": 5.566}, "sites": [["In", "1a", 0, 0, 0], ["Ga", "3c", 0, 0.5, 0.5], ["P", "4e", 0.2602, 0.2602, 0.2602]], "relaxed_in": "r²SCAN", "starting_structure": "an ordered model of a disordered alloy, made by putting other elements into a structure from the Materials Project or the Crystallography Open Database and relaxing it with the learned potential PET-OMat"}, "values": {"host_band_gap_eV": 2.04, "stable_charges": [2, 1, 0, -1], "transition_levels": [{"charges": "+2/+1", "above_valence_band_eV": 1.13, "below_conduction_band_eV": 0.92}, {"charges": "+1/0", "above_valence_band_eV": 1.26, "below_conduction_band_eV": 0.78}, {"charges": "0/-1", "above_valence_band_eV": 1.89, "below_conduction_band_eV": 0.15}], "formation_energy_with_fermi_level_at_valence_band_top_eV": {"+2": -0.43, "+1": 0.7, "0": 1.96, "-1": 3.85, "-2": 6.11}, "formation_energy_with_fermi_level_in_mid_gap_eV": 1.62, "growth_for_these_energies": {"favours_the_defect": "most", "chemical_potentials_from_elements_at_0_K_eV": {"P": 0.0, "In": -0.76}, "in_equilibrium_with": ["the phases into which the crystal would decompose, in its place", "elemental P", "solid GaP from the Materials Project"]}, "opposite_growth": {"chemical_potentials_from_elements_at_0_K_eV": {"P": -0.76, "In": 0.0}, "in_equilibrium_with": ["the phases into which the crystal would decompose, in its place", "elemental In", "solid GaP from the Materials Project"], "adds_to_formation_energy_eV": 1.51}, "unpaired_electrons": {"+2": 0, "+1": 1, "0": 0, "-1": 1}, "capture_of_a_carrier": {"charge_before": 1, "captures": "hole", "zero_phonon_line_eV": 1.13, "relaxation_energy_eV": 0.26, "mean_phonon_energy_meV": 34, "huang_rhys_factor": 7.7, "classical_barrier_to_nonradiative_capture_eV": 0.73, "emission_peak_if_radiative_eV": 0.87, "emission_width_at_300_K_eV": 0.29}}, "ground_state": {"method": "r²SCAN", "program": "our DFT code", "energy_above_hull_meV_per_atom": 25, "magnetic_order": "none"}, "repeats": [{"of": "the study of a defect", "report": ["With r²SCAN, our DFT code recomputed the charge states that are stable or nearly so, on VASP's structures, with its own PAW files and elemental energies. The conditions of growth, the permittivity and HSE06's shift of the band edges weren't recomputed. Our DFT code's orbitals weren't examined, so VASP's runs decide which states count, and which of them move with a band edge. VASP's values are in brackets. Counting from the valence-band top, it has (+2/+1) at 1.11 eV (1.13 eV); (+1/0) at 1.26 eV (1.26 eV); (0/−1) at 1.90 eV (1.89 eV). The defect's formation energy in mid-gap is 1.61 eV (1.62 eV), and its emission peaks at 0.87 eV (0.87 eV). The band is 0.28 eV wide (0.29 eV) at 300 K, but that keeps the phonons' energy from VASP's forces. The light is that of the transition that was picked from VASP's levels, and its relaxation is 0.24 eV (0.26 eV)."], "run_times": {"this_calculation": ["Our DFT code, r²SCAN single point, 7 runs (48 atoms, 1 k-point): from 12 s (charged cell) to 27 s (spin-polarised, charged cell) on 4 vCPUs (AMD EPYC), summing to 2.0 min.", "pydefect, finite-size charge corrections, 5 runs: 2 s each on 4 vCPUs (Intel Xeon), summing to 10 s.", "Our DFT code, r²SCAN single point with band energies (8 atoms, 108 k-points, bands at 26 k-points): 8 s on 4 vCPUs (AMD EPYC).", "Together these used 9.4 vCPU-minutes."]}}], "notes_on_the_results": {"notes": ["Charges from +2 to −2 were calculated, in a supercell of 48 atoms whose images lie 9.6 Å apart. There, at one mean-value k-point, away from Γ, VASP relaxed 19 defect structures with PBEsol, and then, with r²SCAN, the best at each charge that the defect held. A relaxation stops, often at its first step in the second functional, once it is predicted to gain under 4 meV more in the first or 8 meV in the second, and that gain is counted. One that runs out of steps may have up to 50 meV left. The size correction (after Kumagai and Oba) uses a static permittivity of 11.9.", "Aligned by the mean electrostatic potential, HSE06's valence-band top lies 0.25 eV below r²SCAN's, and its conduction-band bottom 0.20 eV above r²SCAN's, whose gap is 1.59 eV with the supercell's settings. Unless it is said below, a deep level stays put while those edges move, so its depth changes by that edge's shift.", "At a charge of +2, it has 4 P at 2.26 Å, where In had 4 P at 2.51 Å. At a charge of +1, with one unpaired electron and 80% of the atoms' spin on five P, it has 4 P at 2.32 to 2.36 Å, where In had 4 P at 2.51 Å. At a charge of 0, it has 3 P at 2.23 Å, where In had 4 P at 2.51 Å, and lies 1.2 Å off the site. At a charge of −1, with one unpaired electron and 69% of the atoms' spin on three P, it has 3 P at 2.25 to 2.37 Å, where In had 4 P at 2.51 Å, and lies 1.0 Å off the site.", "These energies put the crystal 25 meV per atom above its competing phases of other formulas, which is within the functional's error, so it is taken as level with them, which narrows the chemical potentials' range or fixes them.", "At a charge of +1 the defect can capture a hole from the valence-band top, which frees 1.13 eV. The atoms then move, by 1.5 amu^½ Å in mass-weighted distance, and give 0.26 eV to phonons, so the emission peaks at 0.87 eV. Of that relaxation, 0.05 eV is the correction for the cell's size, mostly for the ions' polarisation beyond it. The motion and its forces are only those within the cell. By the forces that set off that motion, the phonons' mean energy is 34 meV, and so the Huang–Rhys factor is 7.7. That makes the band 0.22 eV wide at half its height in the cold, and 0.29 eV at 300 K. The two states' parabolas cross 0.73 eV up, which is the classical barrier to capture without light. Any error in HSE06's gap passes into these energies. Stiff modes rule the phonons' mean energy, so the Huang–Rhys factor is a lower bound. In our tests in GaN, this method's emission peaks were 0.15 to 0.9 eV too low.", "With the Fermi level less than 0.21 eV above the valence-band top its energy is below zero, so it would form until it had pushed the Fermi level back.", "At a charge of −2, where it isn't stable, the last carriers may be the band's own, which only so small a cell holds near the defect. The level (0/−1) lies inside r²SCAN's own conduction band, and would leave the gap if it moved with that edge to HSE06's. The charge +1 is stable by only 0.07 eV, which is within this method's error, so it may not be stable at all. Only the nearest neighbours are listed, so longer bonds may be left out."]}, "run_times": {"this_property": ["Our DFT code, r²SCAN single point (8 atoms, 54 k-points): 6 s on 4 vCPUs (AMD EPYC).", "Our DFT code, HSE06 single point with band energies (8 atoms, 54 k-points, bands at 1 k-point): 13 s on 16 vCPUs (AMD EPYC).", "Our DFT code, r²SCAN single point with band energies (8 atoms, 108 k-points, bands at 4 k-points): 6 s on 4 vCPUs (AMD EPYC).", "Our DFT code, r²SCAN DFPT Γ-point phonons, permittivity and Born charges with their ground state (8 atoms, 5×5×5 k-mesh, 7×7×7 k-mesh for the density and further k-points of its own for the field's response): 20 s on 16 vCPUs (AMD EPYC).", "pydefect, finite-size charge corrections, 19 runs: 2 s each on 4 vCPUs, summing to 38 s.", "Its runs, timed or not, include those on the perfect crystal, and any on an element, but not those behind its hull of competing phases."]}}